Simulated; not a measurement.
{"formula": "KGd2CuSe4", "space_group": "Cmcm", "property": "infrared spectrum", "method": {"name": "r²SCAN+rVV10, from the harmonic vibrations at Γ and the Born charges, with those charges from Berry phases, and with the electronic permittivity in PBEsol", "program": "dft", "known_error": "In our tests of r²SCAN on 200 measured infrared and Raman lines of 41 crystals, half of the frequencies were within 1.6% and nine in ten within 7%, soft ones worst, but no intensity was compared with a measurement; none of those tests was on a magnet."}, "notes": ["By symmetry, the optical modes are 7Ag + 5B1g + 2B2g + 7B3g, seen in Raman spectra alone; 8B1u + 8B2u + 5B3u, seen in infrared spectra alone; and 3Au, seen in neither.", "Only a few kinds of bond are examined in naming a mode's motion, so it may also stretch others.", "The lines are at their harmonic, transverse frequencies. Stability away from Γ wasn't calculated. Intensities are areas, averaged over directions and for a mole of the formula as it's written. A relative one has the largest as 100, and is null where symmetry forbids the line. Brackets give the direction of the field that is absorbed. Only the main shares of the kinetic energy are given.", "The remaining notes are on the crystal's structure and ground state.", "r²SCAN+rVV10 can choose the wrong magnetic order, or give one to a crystal that really has none."], "caution": "Some of these results are doubtful; see the notes after them.", "structure": {"cell": {"a": 4.115, "b": 13.994, "c": 14.285}, "sites": [["K", "4c", 0, 0.1108, 0.25], ["Gd", "8f", 0, 0.3652, 0.0639], ["Cu", "4c", 0, 0.8402, 0.25], ["Se", "4a", 0, 0, 0], ["Se", "4c", 0, 0.4357, 0.25], ["Se", "8f", 0, 0.2664, 0.6143]], "relaxed_in": "r²SCAN+rVV10", "starting_structure": "a calculated one from the Materials Project"}, "values": {"infrared_active_lines": 21, "strongest_line_cm-1": 167, "its_intensity_km_per_mol": 344, "total_intensity_km_per_mol": 1690, "highest_polar_longitudinal_frequency_cm-1": 214, "lines": [{"frequency_cm-1": 25, "symmetry": "B1u (∥ c)", "relative_intensity": 2, "raman_active": false, "kinetic_energy": "Se 46%, Gd 44%"}, {"frequency_cm-1": 39, "symmetry": "Au", "relative_intensity": null, "raman_active": false, "kinetic_energy": "Gd 63%, Se 37%"}, {"frequency_cm-1": 52, "symmetry": "B1g", "relative_intensity": null, "raman_active": true, "kinetic_energy": "Se 39%, Cu 35%, Gd 17%"}, {"frequency_cm-1": 65, "symmetry": "B2u (∥ b)", "relative_intensity": 2, "raman_active": false, "kinetic_energy": "Se 86%"}, {"frequency_cm-1": 66, "symmetry": "B3u (∥ a)", "relative_intensity": 2, "raman_active": false, "kinetic_energy": "Cu 48%, Se 33%, Gd 17%"}, {"frequency_cm-1": 67, "symmetry": "Ag", "relative_intensity": null, "raman_active": true, "kinetic_energy": "Se 46%, Cu 29%, K 15%"}, {"frequency_cm-1": 72, "symmetry": "B2g", "relative_intensity": null, "raman_active": true, "kinetic_energy": "Gd 81%, Se 19%"}, {"frequency_cm-1": 72, "symmetry": "B1u (∥ c)", "relative_intensity": 10, "raman_active": false, "kinetic_energy": "Se 73%, Gd 22%"}, {"frequency_cm-1": 72, "symmetry": "B2u (∥ b)", "relative_intensity": 0, "raman_active": false, "kinetic_energy": "Se 52%, Gd 25%, Cu 21%"}, {"frequency_cm-1": 74, "symmetry": "B1g", "relative_intensity": null, "raman_active": true, "kinetic_energy": "Gd 57%, Cu 22%, Se 21%"}, {"frequency_cm-1": 74, "symmetry": "B3g", "relative_intensity": null, "raman_active": true, "kinetic_energy": "Gd 67%, Se 17%, K 15%"}, {"frequency_cm-1": 88, "symmetry": "B3g", "relative_intensity": null, "raman_active": true, "kinetic_energy": "K 53%, Se 25%, Gd 22%"}, {"frequency_cm-1": 97, "symmetry": "B1u (∥ c)", "relative_intensity": 7, "raman_active": false, "kinetic_energy": "K 70%"}, {"frequency_cm-1": 100, "symmetry": "B3g", "relative_intensity": null, "raman_active": true, "kinetic_energy": "Cu 74%, Se 25%"}, {"frequency_cm-1": 102, "symmetry": "Ag", "relative_intensity": null, "raman_active": true, "kinetic_energy": "Gd 60%, Cu 24%"}, {"frequency_cm-1": 109, "symmetry": "Ag", "relative_intensity": null, "raman_active": true, "kinetic_energy": "Gd 62%, Se 30%"}, {"frequency_cm-1": 111, "symmetry": "B1u (∥ c)", "relative_intensity": 6, "raman_active": false, "kinetic_energy": "Cu 52%, Gd 25%"}, {"frequency_cm-1": 112, "symmetry": "B2u (∥ b)", "relative_intensity": 11, "raman_active": false, "kinetic_energy": "Gd 59%, Cu 20%"}, {"frequency_cm-1": 114, "symmetry": "B3g", "relative_intensity": null, "raman_active": true, "kinetic_energy": "Gd 45%, K 27%, Se 25%"}, {"frequency_cm-1": 117, "symmetry": "B3u (∥ a)", "relative_intensity": 13, "raman_active": false, "kinetic_energy": "K 59%, Se 16%, Gd 15%"}, {"frequency_cm-1": 118, "symmetry": "B1g", "relative_intensity": null, "raman_active": true, "kinetic_energy": "K 63%"}, {"frequency_cm-1": 135, "symmetry": "Au", "relative_intensity": null, "raman_active": false, "kinetic_energy": "Se 71%, Gd 29%"}, {"frequency_cm-1": 135, "symmetry": "B2u (∥ b)", "relative_intensity": 23, "raman_active": false, "kinetic_energy": "K 71%"}, {"frequency_cm-1": 135, "symmetry": "B3u (∥ a)", "relative_intensity": 86, "raman_active": false, "kinetic_energy": "Se 85%"}, {"frequency_cm-1": 137, "symmetry": "Au", "relative_intensity": null, "raman_active": false, "kinetic_energy": "Se 92%"}, {"frequency_cm-1": 141, "symmetry": "B2g", "relative_intensity": null, "raman_active": true, "kinetic_energy": "Se 81%, Gd 19%"}, {"frequency_cm-1": 145, "symmetry": "Ag", "relative_intensity": null, "raman_active": true, "kinetic_energy": "K 72%"}, {"frequency_cm-1": 146, "symmetry": "B3u (∥ a)", "relative_intensity": 64, "raman_active": false, "kinetic_energy": "Se 61%, K 27%"}, {"frequency_cm-1": 149, "symmetry": "B1g", "relative_intensity": null, "raman_active": true, "kinetic_energy": "Se 64%, K 24%"}, {"frequency_cm-1": 153, "symmetry": "B1u (∥ c)", "relative_intensity": 28, "raman_active": false, "kinetic_energy": "Se 72%, Gd 26%"}, {"frequency_cm-1": 161, "symmetry": "B1u (∥ c)", "relative_intensity": 20, "raman_active": false, "kinetic_energy": "Se 82%, Gd 15%"}, {"frequency_cm-1": 163, "symmetry": "B2u (∥ b)", "relative_intensity": 82, "raman_active": false, "kinetic_energy": "Se 69%, Gd 16%"}, {"frequency_cm-1": 167, "symmetry": "B1u (∥ c)", "relative_intensity": 100, "raman_active": false, "kinetic_energy": "Se 69%, Gd 19%"}, {"frequency_cm-1": 170, "symmetry": "B2u (∥ b)", "relative_intensity": 21, "raman_active": false, "kinetic_energy": "Se 77%"}, {"frequency_cm-1": 171, "symmetry": "B3g", "relative_intensity": null, "raman_active": true, "kinetic_energy": "Se 51%, Gd 46%"}, {"frequency_cm-1": 171, "symmetry": "Ag", "relative_intensity": null, "raman_active": true, "kinetic_energy": "Se 66%, Gd 24%"}, {"frequency_cm-1": 175, "symmetry": "B2u (∥ b)", "relative_intensity": 0, "raman_active": false, "kinetic_energy": "Se 76%"}, {"frequency_cm-1": 176, "symmetry": "B3u (∥ a)", "relative_intensity": 12, "raman_active": false, "kinetic_energy": "Se 62%, Cu 32%", "motion": "stretches Cu–Se"}, {"frequency_cm-1": 177, "symmetry": "B1g", "relative_intensity": null, "raman_active": true, "kinetic_energy": "Se 62%, Cu 33%", "motion": "stretches Cu–Se"}, {"frequency_cm-1": 182, "symmetry": "Ag", "relative_intensity": null, "raman_active": true, "kinetic_energy": "Se 50%, Gd 28%, Cu 20%"}, {"frequency_cm-1": 190, "symmetry": "B3g", "relative_intensity": null, "raman_active": true, "kinetic_energy": "Se 77%, Cu 21%", "motion": "stretches Cu–Se"}, {"frequency_cm-1": 193, "symmetry": "Ag", "relative_intensity": null, "raman_active": true, "kinetic_energy": "Se 87%", "motion": "stretches Cu–Se"}, {"frequency_cm-1": 197, "symmetry": "B3g", "relative_intensity": null, "raman_active": true, "kinetic_energy": "Se 80%, Gd 17%"}, {"frequency_cm-1": 199, "symmetry": "B1u (∥ c)", "relative_intensity": 0, "raman_active": false, "kinetic_energy": "Se 89%", "motion": "stretches Cu–Se"}, {"frequency_cm-1": 211, "symmetry": "B2u (∥ b)", "relative_intensity": 2, "raman_active": false, "kinetic_energy": "Se 71%, Gd 19%", "motion": "stretches Cu–Se"}]}, "ground_state": {"method": "r²SCAN+rVV10", "program": "dft", "energy_above_hull_meV_per_atom": 0, "magnetic_order": "antiferromagnetic"}, "notes_on_the_results": {"notes": ["HSE06 gave no electronic permittivity. The response to a field didn't converge with the k-points of our usual mesh, and no finer one was run. So PBEsol stood in for HSE06. In our tests PBEsol+U's value was 8 to 34% above HSE06's in seven magnets, and 81% in one with a narrow gap, so it doesn't compare well with another crystal's in HSE06.", "The second strongest line, at 135 cm⁻¹, is 86% as strong as the strongest, so a small error could make them change places.", "The Born charges, as means over directions and each element's atoms, are 1.23 for K, 3.98 for Gd, 0.46 for Cu and −2.41 for Se. A line's dipole needn't follow from the mean Born charges, since their principal values run from −3.69 to −1.20 for Se.", "The remaining notes are on the crystal's structure and ground state.", "At its size, the gap in r²SCAN+rVV10 is typically 20 to 40% too narrow, by our tests, and can be under half the real one."]}, "run_times": {"this_property": ["r²SCAN+rVV10 finite-difference Γ-point phonons with their ground state (16 atoms, 80 k-points, spin-polarised): 26 min on 16 vCPUs (Intel Xeon).", "r²SCAN+rVV10 single point with Berry-phase polarisation, 20 runs (16 atoms, 243 k-points, spin-polarised): 92 s to 4.0 min each on 16 vCPUs (Intel Xeon), summing to 49 min.", "HSE06 single point (16 atoms, 24 k-points, spin-polarised): 2.5 min on 16 vCPUs (Intel Xeon).", "HSE06 DFPT permittivity and Born charges with their ground state (16 atoms, 24 k-points, spin-polarised): 31 min on 32 vCPUs (AMD EPYC).", "PBEsol single point, 2 runs (16 atoms, spin-polarised): 28 s (24 k-points) and 47 s (96 k-points) on 4 vCPUs (AMD EPYC).", "PBEsol single point with band energies, 2 runs (16 atoms, 96 k-points, spin-polarised): 38 s (bands at 8 k-points) and 74 s (bands at 84 k-points) on 16 vCPUs (Intel Xeon).", "PBEsol DFPT permittivity and Born charges with their ground state (16 atoms, 80 k-points, further k-points of its own for the field's response, spin-polarised): 3.8 min on 16 vCPUs (AMD EPYC).", "Together these used 39 vCPU-hours."]}}